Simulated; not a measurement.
{"formula": "C7H4BrN", "space_group": "P2_1/c", "property": "electric field gradients and quadrupole couplings", "method": {"name": "r²SCAN+rVV10", "program": "dft", "known_error": "In our tests on 74 crystals, 83 quadrupole couplings of various elements lay typically 10% from the measured ones, and within 25% four times in five, though small ones can be far off."}, "notes": ["The gradients are for atoms at rest. Vzz is the tensor's principal value of largest size. A coupling is the size of eQVzz/h, for the isotope's tabulated quadrupole moment Q (Stone, IAEA, INDC(NDS)-0833, 2021). A site's number counts its element's sites in the structure's order.", "Our tests had no ²H, and no ¹⁴N in a molecule. Where water or a CH₃, NH₃ or NH₄ group turns, a measured coupling is an average, and can be far smaller.", "The remaining notes are on the crystal's structure and ground state.", "In a crystal of molecules, the gap in r²SCAN+rVV10 was typically 35 to 45% narrower than by G₀W₀ in our tests."], "values": {"sites": {"C1": {"Vzz_1e21_V_per_m2": 3.17, "asymmetry": 0.38}, "C2": {"Vzz_1e21_V_per_m2": 3.68, "asymmetry": 0.12}, "C3": {"Vzz_1e21_V_per_m2": 2.71, "asymmetry": 0.29}, "C4": {"Vzz_1e21_V_per_m2": 3.08, "asymmetry": 0.05}, "C5": {"Vzz_1e21_V_per_m2": -1.61, "asymmetry": 0.17}, "C6": {"Vzz_1e21_V_per_m2": -3.2, "asymmetry": 0.53}, "C7": {"Vzz_1e21_V_per_m2": -3.62, "asymmetry": 0.07}, "H1": {"Vzz_1e21_V_per_m2": 2.85, "asymmetry": 0.06, "isotope": "2H", "quadrupole_coupling_size_MHz": 0.197, "highest_NQR_line_MHz": 0.151}, "H2": {"Vzz_1e21_V_per_m2": 2.86, "asymmetry": 0.07, "isotope": "2H", "quadrupole_coupling_size_MHz": 0.198, "highest_NQR_line_MHz": 0.151}, "H3": {"Vzz_1e21_V_per_m2": 2.78, "asymmetry": 0.06, "isotope": "2H", "quadrupole_coupling_size_MHz": 0.192, "highest_NQR_line_MHz": 0.147}, "H4": {"Vzz_1e21_V_per_m2": 2.85, "asymmetry": 0.05, "isotope": "2H", "quadrupole_coupling_size_MHz": 0.197, "highest_NQR_line_MHz": 0.15}, "N": {"Vzz_1e21_V_per_m2": -8.06, "asymmetry": 0.14, "isotope": "14N", "quadrupole_coupling_size_MHz": 3.99, "highest_NQR_line_MHz": 3.13}, "Br": {"Vzz_1e21_V_per_m2": 75.7, "asymmetry": 0.08, "Vzz_axis": "towards a neighbouring C", "isotope": "79Br", "quadrupole_coupling_size_MHz": 565, "highest_NQR_line_MHz": 283}}}, "structure": {"cell": {"a": 3.828, "b": 10.081, "c": 16.318, "beta": 95.21}, "sites": [["C", "4e", 0.0215, 0.1355, 0.3396], ["C", "4e", 0.0775, 0.1943, 0.483], ["C", "4e", 0.092, 0.6857, 0.5349], ["C", "4e", 0.1332, 0.105, 0.4205], ["C", "4e", 0.1436, 0.7428, 0.6796], ["C", "4e", 0.199, 0.6542, 0.6158], ["C", "4e", 0.2517, 0.7114, 0.7629], ["H", "4e", 0.0631, 0.0668, 0.2905], ["H", "4e", 0.1391, 0.6172, 0.4861], ["H", "4e", 0.1671, 0.1721, 0.5465], ["H", "4e", 0.2649, 0.0114, 0.4338], ["N", "4e", 0.3391, 0.688, 0.8312], ["Br", "4e", 0.41, 0.0126, 0.1401]], "relaxed_in": "r²SCAN+rVV10", "starting_structure": "a measured one from the Crystallography Open Database"}, "ground_state": {"method": "r²SCAN+rVV10", "program": "dft", "energy_above_hull_meV_per_atom": 387, "magnetic_order": "none"}, "notes_on_the_results": {"notes": ["Among the atoms of Br, Vzz lies along 2 different directions.", "By Löwdin's projections, Br's p orbital along the axis of Vzz holds 1.18 electrons, and the two across it 1.93 each on average. These counts move charge from anions to cations, so they compare only between sites with like neighbours, and to about 0.03 electron. In our tests such counts followed large changes of a gradient, but not always those of about 10%.", "The remaining notes are on the crystal's structure and ground state.", "Its volume ends 5% smaller than in the measured structure from which it began. The calculation leaves out thermal and zero-point expansion."]}, "run_times": {"this_property": ["r²SCAN+rVV10 single point with electric field gradients (52 atoms, 64 k-points): 20 s on 16 vCPUs (AMD EPYC).", "r²SCAN+rVV10 single point (52 atoms, 64 k-points): 36 s on 16 vCPUs (Intel Xeon).", "Together these used 15 vCPU-minutes."]}}